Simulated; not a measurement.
{"formula": "LiTl4Ni4O12", "space_group": "P1", "property": "electric field gradients and quadrupole couplings", "method": {"name": "r²SCAN+U (U = 2.4 eV on Ni)", "program": "our DFT code", "known_error": "In our tests on 74 crystals, none a known magnet or with a U, 83 quadrupole couplings lay typically 10% from the measured ones, but small ones can be far off, and in four salts with nearly degenerate d orbitals Fe's Mössbauer splittings were mostly 1.6 to 3 times too large."}, "notes": ["The gradients are for atoms at rest. Vzz is the tensor's principal value of largest size. A coupling is the size of eQVzz/h, for the isotope's tabulated quadrupole moment Q (Stone, IAEA, INDC(NDS)-0833, 2021). A site's number counts its element's sites in the structure's order.", "Spin–orbit coupling is left out, which can move the gradients at and beside Tl. In our tests it moved some heavy elements' by next to nothing, and Bi's in Bi₂Se₃ by over half.", "The gradient at Ni1, Ni2, Ni3 and Ni4 is less sure than the known error says. In our repeats of gradients over 0.3 × 10²¹ V/m² that passed our other checks, our DFT code's and VASP's sizes differed by over a quarter at 17 of 48 sites of Ni and 12 of 44 of Ir, against 4% of all others.", "We haven't compared a gradient at Tl1, Tl2, Tl3 and Tl4 with measurement, so the known error doesn't cover it.", "The gradients are those of the magnetic state, whose order, uneven filling of the orbitals or slight distortion can give a site a gradient or an asymmetry that the structure's symmetry forbids. Where it makes a site's atoms differ, the largest is given. An NQR line leaves out the hyperfine field of that order, which would split it.", "The remaining notes are on the crystal's structure and ground state.", "In our tests on oxides of divalent Mn or Ni, the gap in r²SCAN with a U was mostly too narrow, by up to 1.8 eV.", "r²SCAN+U can choose the wrong magnetic order, or give one to a crystal that really has none."], "caution": "Some of these results are doubtful; see the notes after them.", "values": {"sites": {"Li": {"Vzz_1e21_V_per_m2": -0.159, "asymmetry": 0.82, "Vzz_axis": "at 73° to its shortest bond (to O)", "isotope": "7Li", "quadrupole_coupling_size_MHz": 0.153, "highest_NQR_line_MHz": 0.085}, "Tl1": {"Vzz_1e21_V_per_m2": 13.4, "asymmetry": 0.87}, "Tl2": {"Vzz_1e21_V_per_m2": -21.2, "asymmetry": 0.4}, "Tl3": {"Vzz_1e21_V_per_m2": -14.3, "asymmetry": 0.84}, "Tl4": {"Vzz_1e21_V_per_m2": -16.9, "asymmetry": 0.55}, "Ni1": {"Vzz_1e21_V_per_m2": 1.63, "asymmetry": 0.3, "isotope": "61Ni", "quadrupole_coupling_size_MHz": 6.4, "highest_NQR_line_MHz": 3.25}, "Ni2": {"Vzz_1e21_V_per_m2": 1.2, "asymmetry": 0.78, "isotope": "61Ni", "quadrupole_coupling_size_MHz": 4.7, "highest_NQR_line_MHz": 2.58}, "Ni3": {"Vzz_1e21_V_per_m2": -1.56, "asymmetry": 0.88, "isotope": "61Ni", "quadrupole_coupling_size_MHz": 6.11, "highest_NQR_line_MHz": 3.42}, "Ni4": {"Vzz_1e21_V_per_m2": 1.49, "asymmetry": 0.11, "isotope": "61Ni", "quadrupole_coupling_size_MHz": 5.82, "highest_NQR_line_MHz": 2.91}, "O1": {"Vzz_1e21_V_per_m2": -6.49, "asymmetry": 0.49, "isotope": "17O", "quadrupole_coupling_size_MHz": 4.01, "highest_NQR_line_MHz": 1.15}, "O2": {"Vzz_1e21_V_per_m2": -5.86, "asymmetry": 0.66, "isotope": "17O", "quadrupole_coupling_size_MHz": 3.63, "highest_NQR_line_MHz": 1.01}, "O3": {"Vzz_1e21_V_per_m2": 6.62, "asymmetry": 0.5, "isotope": "17O", "quadrupole_coupling_size_MHz": 4.1, "highest_NQR_line_MHz": 1.18}, "O4": {"Vzz_1e21_V_per_m2": -6.96, "asymmetry": 0.99, "isotope": "17O", "quadrupole_coupling_size_MHz": 4.31, "highest_NQR_line_MHz": 1.14}, "O5": {"Vzz_1e21_V_per_m2": 6.72, "asymmetry": 0.72, "isotope": "17O", "quadrupole_coupling_size_MHz": 4.16, "highest_NQR_line_MHz": 1.15}, "O6": {"Vzz_1e21_V_per_m2": -5.57, "asymmetry": 0.83, "isotope": "17O", "quadrupole_coupling_size_MHz": 3.45, "highest_NQR_line_MHz": 0.938}, "O7": {"Vzz_1e21_V_per_m2": -5.95, "asymmetry": 0.52, "isotope": "17O", "quadrupole_coupling_size_MHz": 3.69, "highest_NQR_line_MHz": 1.06}, "O8": {"Vzz_1e21_V_per_m2": 5.35, "asymmetry": 0.97, "isotope": "17O", "quadrupole_coupling_size_MHz": 3.31, "highest_NQR_line_MHz": 0.88}, "O9": {"Vzz_1e21_V_per_m2": 7.44, "asymmetry": 0.81, "isotope": "17O", "quadrupole_coupling_size_MHz": 4.6, "highest_NQR_line_MHz": 1.26}, "O10": {"Vzz_1e21_V_per_m2": -6.83, "asymmetry": 0.9, "isotope": "17O", "quadrupole_coupling_size_MHz": 4.23, "highest_NQR_line_MHz": 1.14}, "O11": {"Vzz_1e21_V_per_m2": -8.2, "asymmetry": 0.85, "isotope": "17O", "quadrupole_coupling_size_MHz": 5.08, "highest_NQR_line_MHz": 1.38}, "O12": {"Vzz_1e21_V_per_m2": 6.41, "asymmetry": 0.37, "isotope": "17O", "quadrupole_coupling_size_MHz": 3.97, "highest_NQR_line_MHz": 1.16}}}, "structure": {"cell": {"a": 5.285, "b": 5.483, "c": 7.829, "alpha": 87.92, "beta": 87.5, "gamma": 89.52}, "sites": [["Li", "1a", -0.0012, -0.0074, 0.0016], ["Tl", "1a", 0.1255, 0.0584, 0.6694], ["Tl", "1a", 0.179, 0.2027, 0.2258], ["Tl", "1a", 0.6113, 0.6759, 0.1749], ["Tl", "1a", 0.6559, 0.5581, 0.684], ["Ni", "1a", 0.1295, 0.5914, 0.9321], ["Ni", "1a", 0.1438, 0.6268, 0.443], ["Ni", "1a", 0.613, 0.1199, 0.9326], ["Ni", "1a", 0.6498, 0.1182, 0.4358], ["O", "1a", 0.0202, 0.5739, 0.1708], ["O", "1a", 0.2506, 0.6568, 0.6996], ["O", "1a", 0.3341, 0.9263, 0.009], ["O", "1a", 0.3371, 0.9167, 0.3922], ["O", "1a", 0.4199, 0.4162, 0.0009], ["O", "1a", 0.4419, 0.4353, 0.3829], ["O", "1a", 0.5262, 0.1629, 0.6925], ["O", "1a", 0.7533, 0.0686, 0.1743], ["O", "1a", 0.8324, 0.7841, 0.8794], ["O", "1a", 0.8565, 0.8218, 0.5033], ["O", "1a", 0.9241, 0.286, 0.8688], ["O", "1a", 0.9514, 0.3326, 0.4883]], "relaxed_in": "r²SCAN+U (U = 2.4 eV on Ni)", "starting_structure": "a calculated one from the Alexandria database"}, "ground_state": {"method": "r²SCAN+U", "program": "our DFT code", "energy_above_hull_meV_per_atom": 128, "magnetic_order": "ferromagnetic"}, "notes_on_the_results": {"notes": ["Where the asymmetry is near 1, Vzz's sign and axis say little.", "The remaining notes are on the crystal's structure and ground state.", "The electrons with a U may settle in several states, and this is the lowest that a search found in this cell."]}, "run_times": {"this_property": ["Our DFT code, r²SCAN+U single point with electric field gradients (21 atoms, 196 k-points, spin-polarised): 2.5 min on 16 vCPUs (Intel Xeon)."]}}